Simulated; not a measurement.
{"what": "Modifying a surface, as before an etch: added S, on bare Cu(111)", "coverage": "9 S atoms in the cell, which is 13.7 per nm², or 3/4 for each (1×1) cell of the unreconstructed face", "series": "The coverage changes, through 1, 3, 4, 6, 9 and 12 in the cell.", "method": "Plane-wave PAW DFT in our DFT code, with a smooth cutoff centred on 570 eV, a shifted 4×4 mesh, a dipole correction, and Gaussian smearing of 0.2 eV, extrapolated to zero. Slabs and gases were relaxed in r²SCAN+rVV10. RPBE and rev-vdW-DF2 are single points on the r²SCAN+rVV10 structures and lattice, and of those only rev-vdW-DF2 has dispersion. The cell keeps the untreated lattice, so a modified layer can be strained. Energies have no zero-point, thermal or spin–orbit terms, and none is a barrier. Each slab's energy had a search for lower electronic states, spin-polarised ones included. Each gas is the lowest of a few shapes, in each functional's own lowest spin, which needn't be the measured ground state.", "starting_surface": "Cu₆₀, over 65.9 Å². The slab was cut from the bulk crystal, with 5 atomic layers. The lowest 2 are held at the bulk's places.", "search": "Basin hopping with short anneals, on the learned potentials PET-MAD-XS and PET-MAD-S (1.6), which have no spin, tried 9,104 structures, with the added atoms on the surface, in its bonds and beneath it. From the lowest, 400 more were tried on another learned potential. The lowest structures on like materials, at a lower coverage (repeated at other sites) and with other added elements were also tried here, first on a learned potential. The surface's own atoms could move, but none was added or lost. A structure didn't count if a molecule had come off, if two like added atoms had bonded, if one lay among the held atoms, or if it stood over 6 Å above the starting top. DFT calculated 20 of them and relaxed 7, with PET-MAD-S choosing the optimiser's steps. DFT ranked them without spin, apart from the few that had a search for lower states, and then tried 18 of the others again with spin. The lowest in this cell needn't be the real surface's form, nor one that it can reach.", "known_errors": "This kind's check against measurements passed for structures, and missed for energies and levels. In r²SCAN+rVV10, 25 bond lengths of adatoms on metals, Si and Ge were off by a mean 1.3% (0.03 Å), and the commonest site was right in all 30 layers, though for I on Ni(100) the lowest structure was a rebuilt one, and not the measured overlayer. It overbound H, O, Cl and I on metals by a mean 12% of the bond to the free atom (0.41 eV in 14 cases, against a mark of 8%), and by 28% in the four with a halogen. On those 14, rev-vdW-DF2 erred by 12% and RPBE by 5%. They take the lowest calculated coverage, which can be below the measured one. In r²SCAN+rVV10, eight changes of a work function, ionisation energy or electron affinity were off by a mean 38% (0.51 eV, against a mark of 25%), and 11 of 12 measured signs were right. The largest error was 87% (2.6 eV), for O on diamond, where the search found a rebuilt layer that the real surface needn't have. Against nine measured enthalpies of reactions among main-group gases, the bare electronic energies were off by a mean 2% (0.16 eV) in r²SCAN+rVV10, 8% in RPBE, 5% in rev-vdW-DF2 and 2% in HSE06. Against four of tungsten's fluorides, which also lack spin–orbit coupling, r²SCAN+rVV10 overbound by a mean 7% (0.9 eV). Removal energies haven't been checked against measurements, and aren't etch rates. They can jump by several eV between coverages, with how well the hole heals. Of about 1,600 whose remaining atoms another calculation also reached, a fifth were over 10% lower with the rest in its lowest known form. RPBE's removal energies can be far below the others'. In one test each on Si, TiN and HfO₂, relaxing the slabs in RPBE at its own volume raised them by 1, 5 and 19% (up to 0.65 eV), which closed under a fifth of that difference. A second search, twice as hard and from another seed, ended over 0.05 eV a cell above or below the first in 3 of 78 plain overlayers, and in 33 of 76 rebuilt layers. Those 33 differed by a median 3% of the mean reaction energy (0.04 eV), and four by over 10%. On the same structures and one k-point, VASP differed from our DFT code by a mean 0.7% in both 173 reaction energies (0.01 eV) and 100 removal energies (0.03 eV). Lower structures can still have been missed. A rebuilt layer's shift of levels depends on the structure that its search ended in, which all the methods share. In 76 such layers a second search moved it by a mean 22% (0.24 eV) in r²SCAN+rVV10, and by up to 2 eV, with a change of sign. It moved 78 plain overlayers' shifts by a mean 4%, and seven of those by 0.05 to 0.5 eV.", "lowest_structure_in_r²SCAN+rVV10": "Back bonds broken in the cell: 44. Added atoms that lie beneath a neighbour: 7. Atoms other than H, N, O, S and halogens that lie over 1.2 Å from the starting places that they best match: 9 Cu (up to 4.6 Å; 6 lifted by over 1.5 Å, and at most 3.3). With so many moved, another matching of the atoms could give far fewer broken and new bonds. New bonds among the surface's own atoms: 4 Cu–Cu.", "reaction_energies_eV (negative is downhill)": [{"reaction": "1/2 S₂(g) → S(surface)", "mean_from_the_starting_surface": {"r²SCAN+rVV10": -1.64, "RPBE": -1.02, "rev-vdW-DF2": -1.49}, "methods_on_its_sign": "they agree", "mean_from_6_to_9_in_the_cell": {"r²SCAN+rVV10": -1.2, "RPBE": -0.76, "rev-vdW-DF2": -1.17}}, {"reaction": "S(g) → S(surface)", "mean_from_the_starting_surface": {"r²SCAN+rVV10": -4.06, "RPBE": -3.36, "rev-vdW-DF2": -3.95}, "methods_on_its_sign": "they agree"}, {"reaction": "H₂S(g) → S(surface) + H₂(g)", "mean_from_the_starting_surface": {"r²SCAN+rVV10": -0.82, "RPBE": -0.25, "rev-vdW-DF2": -0.72}, "methods_on_its_sign": "they agree"}], "taking_off_an_atom": {"about": "The energy to take one atom of the surface into the gas, alone or with ligands from within 5 Å. PET-MAD-S ranked up to 12 unlike atoms that have enough within that reach, mostly with only their own and the nearest others, and DFT relaxed what the easiest of those left behind. That had no further search, so each value is an upper bound on its reaction's energy in this cell. A lone atom was taken from a modified site. Bonds and moves are net changes, since a like atom can drop into the hole. Only these products were tried.", "from_this_surface": [{"leaves_as": "Cu(g)", "its_unpaired_electrons_in_r²SCAN+rVV10": 1, "energy_eV": {"r²SCAN+rVV10": 4.38, "RPBE": 3.01, "rev-vdW-DF2": 3.75}, "methods_on_the_sign": "they agree", "bonds_cut": {"Cu–Cu": 5, "Cu–S": 3}, "atoms_tried": 11, "largest_move_of_the_rest_Å": 0.67}], "from_the_starting_surface": [{"leaves_as": "Cu(g)", "its_unpaired_electrons_in_r²SCAN+rVV10": 1, "energy_eV": {"r²SCAN+rVV10": 5.08, "RPBE": 3.77, "rev-vdW-DF2": 4.41}, "methods_on_the_sign": "they agree", "bonds_cut": {"Cu–Cu": 9}, "atoms_tried": 1, "largest_move_of_the_rest_Å": 0.04}]}, "the_modified_layer": {"about": "All in r²SCAN+rVV10, as means over each group. For the surface's own atoms, two numbers are the values before and after the modification. Bonds are judged by distance. A back bond joins two of the starting surface's atoms, other than H and terminal groups, and counts as broken once it's 25% longer or another atom has gone into it. ICOHP (more negative for a stronger covalent bond, and not a bond energy) and the bond order ICOBI come from our DFT code's own, still provisional projection, and compare only between bonds of the same elements. Bader's charges are left out where their basins are in doubt. Löwdin's depend on the projection, and show only trends.", "added_atoms": [{"atoms": "3 S, bonded to 5 Cu, with at least one of those over 0.6 Å above it", "height_over_those_Å": 0.21, "Bader_charge_e": -0.78, "Löwdin_charge_e": -0.76, "S–Cu": {"length_Å": 2.295, "range_Å": [2.19, 2.39], "ICOHP_eV": -1.78, "ICOBI": 0.24}}, {"atoms": "2 S, bonded to 6 Cu, with at least one of those over 0.6 Å above it", "height_over_those_Å": 0.5, "Bader_charge_e": -0.77, "Löwdin_charge_e": -0.75, "S–Cu": {"length_Å": 2.346, "range_Å": [2.23, 2.63], "ICOHP_eV": -1.51, "ICOBI": 0.2}}, {"atoms": "2 S, bonded to 4 Cu, with at least one of those over 0.6 Å above it", "height_over_those_Å": 0.7, "Bader_charge_e": -0.75, "Löwdin_charge_e": -0.72, "S–Cu": {"length_Å": 2.228, "range_Å": [2.12, 2.35], "ICOHP_eV": -2.34, "ICOBI": 0.37}}, {"atoms": "1 S, bonded to 6 Cu", "height_over_those_Å": 0.67, "Bader_charge_e": -0.69, "Löwdin_charge_e": -0.66, "S–Cu": {"length_Å": 2.335, "range_Å": [2.27, 2.46], "ICOHP_eV": -1.57, "ICOBI": 0.21}}, {"atoms": "1 S, bonded to 4 Cu", "height_over_those_Å": 1.27, "Bader_charge_e": -0.74, "Löwdin_charge_e": -0.7, "S–Cu": {"length_Å": 2.221, "range_Å": [2.14, 2.45], "ICOHP_eV": -2.45, "ICOBI": 0.4}}], "lowest_and_highest_added_atom_over_the_starting_top_Å": [-0.31, 4.1], "mean_distance_to_the_nearest_like_added_atom_Å": {"S": 3.52}, "the_surface's_atoms": [{"atoms": "12 Cu, bonded to 1 S of the added atoms", "rise_Å": 0.01, "Bader_charge_e": [0.02, 0.13], "change_of_Löwdin_charge_e": 0.12, "back_bonds_an_atom": {"before": 12.0, "kept": 9.9, "broken": 2.1}, "kept_back_bonds": {"to": "Cu", "length_Å": [2.515, 2.532], "ICOHP_eV": [-0.83, -0.8], "ICOBI": [0.102, 0.103]}}, {"atoms": "5 lifted Cu, bonded to 2 S of the added atoms", "rise_Å": 2.88, "Bader_charge_e": [-0.03, 0.4], "change_of_Löwdin_charge_e": 0.36, "back_bonds_an_atom": {"before": 9.0, "kept": 2.2, "broken": 6.8, "new": {"Cu": 1.2}}, "kept_back_bonds": {"to": "Cu", "length_Å": [2.518, 2.628], "ICOHP_eV": [-0.92, -0.57], "ICOBI": [0.134, 0.094]}}, {"atoms": "4 Cu, bonded to 3 S of the added atoms", "rise_Å": 0.69, "Bader_charge_e": [-0.03, 0.44], "change_of_Löwdin_charge_e": 0.43, "back_bonds_an_atom": {"before": 9.0, "kept": 4.8, "broken": 4.2, "new": {"Cu": 0.2}}, "kept_back_bonds": {"to": "Cu", "length_Å": [2.514, 2.665], "ICOHP_eV": [-0.87, -0.56], "ICOBI": [0.125, 0.082]}}, {"atoms": "1 lifted Cu, bonded to 3 S of the added atoms", "rise_Å": 1.67, "Bader_charge_e": [-0.03, 0.42], "change_of_Löwdin_charge_e": 0.38, "back_bonds_an_atom": {"before": 9.0, "kept": 5.0, "broken": 4.0, "new": {"Cu": 1.0}}, "kept_back_bonds": {"to": "Cu", "length_Å": [2.518, 2.622], "ICOHP_eV": [-0.92, -0.59], "ICOBI": [0.134, 0.092]}}, {"atoms": "2 Cu, bonded to 4 S of the added atoms", "rise_Å": 0.13, "Bader_charge_e": [-0.03, 0.48], "change_of_Löwdin_charge_e": 0.47, "back_bonds_an_atom": {"before": 9.0, "kept": 5.0, "broken": 4.0}, "kept_back_bonds": {"to": "Cu", "length_Å": [2.509, 2.657], "ICOHP_eV": [-0.81, -0.57], "ICOBI": [0.114, 0.08]}}], "broken_back_bonds_in_the_cell": 44}, "levels_eV": {"work_function_before_and_after": {"r²SCAN+rVV10": [4.95, 5.17], "RPBE": [4.66, 4.88], "rev-vdW-DF2": [5.06, 5.25]}, "its_change": {"r²SCAN+rVV10": 0.23, "RPBE": 0.22, "rev-vdW-DF2": 0.19}}, "other_structures": {"others_that_r²SCAN+rVV10_relaxed_to_within_0.01_to_0.2_eV_a_cell": 3, "some_with_other_sites_or_bonds (which needn't be the next lowest)": [{"r²SCAN+rVV10_energy_above_this_one_eV_a_cell": 0.07, "added_atoms": "4 S bonded to 6 Cu, with at least one of those over 0.6 Å above it; 2 S bonded to 5 Cu, with at least one of those over 0.6 Å above it; 1 S bonded to 3 Cu; 1 S bonded to 4 Cu; 1 S bonded to 4 Cu, with at least one of those over 0.6 Å above it. Broken bonds of the surface's own: 45. New ones: 4."}]}, "structure": {"about": "Relaxed in r²SCAN+rVV10, in Cartesian Å, and without its 36 deepest atoms.", "cell": [[8.721, 0.0, 0.0], [-4.36, 7.553, 0.0], [0.0, 0.0, 28.0]], "added": ["S -1.19 4.21 14.30", "S 1.54 0.21 12.61", "S 2.74 3.87 12.56", "S 5.95 0.56 12.54", "S 5.82 4.02 10.33", "S -0.11 5.63 10.12", "S 0.13 2.17 9.98", "S 3.70 1.37 9.91", "S 3.43 6.26 9.88"], "others": ["Cu -2.13 5.98 13.53", "Cu 0.74 4.05 13.37", "Cu 6.77 2.44 13.34", "Cu 8.14 0.44 12.66", "Cu 2.32 6.00 12.50", "Cu -1.26 4.46 11.86", "Cu 5.13 5.93 11.43", "Cu 1.17 3.98 10.91", "Cu 6.79 2.03 10.86", "Cu 3.56 3.68 10.37", "Cu 1.66 0.47 10.34", "Cu 1.28 7.46 10.28", "Cu -1.49 5.06 8.29", "Cu 0.72 3.78 8.28", "Cu -3.64 6.35 8.23", "Cu 7.28 2.49 8.22", "Cu 2.89 0.00 8.16", "Cu 5.14 3.79 8.15", "Cu 2.90 4.97 8.14", "Cu 5.12 1.25 8.13", "Cu 7.22 0.01 8.13", "Cu 2.93 2.55 8.12", "Cu 0.72 6.26 8.08", "Cu 0.75 1.24 8.04"]}, "run_times": ["r²SCAN+rVV10 relaxation of the starting surface in our DFT code, with other functionals' single points (60 atoms): 831 s on 16 vCPUs (AMD EPYC).", "r²SCAN+rVV10 relaxations of a gas in our DFT code, with other functionals' single points, 5 runs (1 to 3 atoms): 29 to 671 s each on 8 vCPUs (AMD EPYC).", "relaxations with the treatment undone, on the learned potential PET-MAD-S (1.6): 22 s on 32 vCPUs (AMD EPYC 9755).", "r²SCAN+rVV10 relaxations of the surfaces that products leave behind, in our DFT code, with other functionals' single points, 2 runs (59 to 68 atoms): 465 to 1,282 s each on 32 vCPUs (AMD EPYC, Intel Xeon).", "basin hopping on the learned potentials PET-MAD-XS and PET-MAD-S (1.6), 2 runs (69 atoms): 1,001 to 1,014 s each on 16 vCPUs (AMD EPYC).", "random changes to structures, with no calculation, 2 runs: 8 to 13 s each on 4 vCPUs (Intel Xeon).", "relaxations with a learned potential, and not DFT, 5 runs (69 atoms): 1 to 34 s each on one shared H100.", "r²SCAN+rVV10 relaxations of a coverage's candidates in our DFT code, with other functionals' single points, 2 runs (69 atoms): 2,034 to 2,917 s each on 32 vCPUs (AMD EPYC)."]}